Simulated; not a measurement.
{"material": "amorphous SiO₂/largely crystalline HfO₂ with an oxide layer of 50% Mg and 50% Ti", "family": "dipole layers between amorphous silica and largely crystalline hafnia", "design": {"dopant": "Mg", "codopant": "Ti", "share": 50}, "added_cations_1e14_per_cm2": {"Mg": 3.63, "Ti": 3.63}, "method": "Learned potentials made this structure. NEP89 quenched the two films, and PET-MAD relaxed them, and then, with every mass set to 25 u, melted the middle of the stack at 5000 K, held it at 3200 K for 4.5 ps, cooled it to 1400 K in 9 ps and then to 100 K, and relaxed it. r²SCAN at 500 eV (PAW, Γ point, dipole correction) then relaxed it for up to 12 steps, towards 0.12 eV/Å. Atoms tagged 0 stayed where the potentials put them, and those tagged 2 moved as one body. The undoped stacks' and crystalline oxides' values were calculated beforehand in the DFT code, with the same PAW files. A threshold shift is the vacuum step of a blank, which is the same stack with a layer of HfO₂, less this stack's.", "check_against_measurements": "This method missed its check: for six elements, differences between mean shifts were 0.32 V off, where 0.25 was allowed and predicting no change gives 0.44. That supports a large change's direction, and not its size. The other quantities are unchecked. Measured with Ti alone, in other stacks: about +0.25 V for 1 nm of its oxide (Maeng et al., Applied Physics Letters 96, 082905, 2010).", "limits": "There is no silicon channel, gate metal or fixed charge, and the layer was put at the interface by hand. The potentials have no explicit long-range electrostatics. PET-MAD's energies favour large dipoles more than r²SCAN's do, so it probably exaggerates differences between layers. The slab's free faces can set its gap. The melt's height is fixed by an assumed volume for each oxide, which the added thickness mostly repeats.", "note": "This is one small glass. Its step scatters from glass to glass by 0.6 to 1.2 V, depending on the layer, so only the mean of many is a prediction. A state's shares are as the DFT code divides it among the atoms, and another division would give other shares.", "zero_of_the_shifts": "The blank only adds HfO₂ to HfO₂, which should shift nothing, yet its vacuum step lies 0.26 ± 0.05 V from that of the stack with no layer, for an unknown cause. So the zero of these shifts is unsure by about that much, and those from the blank were mostly more negative than the measured ones. This layer's mean shift is negative from the blank and positive from the stack with no layer, so the calculation doesn't show which way it moves a threshold.", "threshold_shift_of_all_cells_V": {"mean": -0.203, "standard_error": 0.084, "cells": 128, "mean_from_the_stack_with_no_layer": 0.062}, "r2SCAN": {"vacuum_step_hafnia_less_silica_eV": -2.103, "slab_gap_eV": 3.465, "highest_filled_state_shares": {"O": 0.94, "Si": 0.03, "Hf": 0.01, "Ti": 0.01, "Mg": 0.01}, "lowest_empty_state_shares": {"O": 0.19, "Si": 0.01, "Hf": 0.03, "Ti": 0.76, "Mg": 0.01}, "threshold_shift_V": 1.369, "largest_force_left_eV_per_angstrom": 0.096, "dopants": {"Mg": {"effective_coordination_number": 4.02, "oxygen_bond_angstrom": 1.999, "share_of_its_oxygens_on_Si": 0.18, "share_of_its_oxygens_on_Hf": 0.82}, "Ti": {"effective_coordination_number": 4.13, "oxygen_bond_angstrom": 1.85, "share_of_its_oxygens_on_Si": 0.47, "share_of_its_oxygens_on_Hf": 0.47}}, "Si_O_Si_bridges": 42, "oxygens_on_one_Si": 13, "O_O_bonds": 0}, "structure_from_the_learned_potentials": {"cell_angstrom": [10.5, 10.5, 29.0], "elements": "O O Si O O O O O O O Si O O O Si Si O O Si Si O O Si Si O O Si O Si Si O Si Si Si Si Si O Si Si O Si O Si O O O O O Si O O O O O O Si O O O O O O O Si O O Si O O O O O O Hf Hf Hf O O O Hf O O O O O Hf O O O Hf Hf Hf O O O Hf O O O O O Hf O O O O O O O Hf O O O O Hf O Hf O O Hf Hf O O O Hf O O O O O Hf O Hf Hf Hf Hf O Hf O O O Hf O Hf Ti O O O O O O O Ti O Ti Mg Mg O Mg O O O Ti Mg", "tags": "10100010110100101111011010000011100011111111101011110000100000100001011122112221211122111112122221211212212122121111121221112222222111121112222111111111111111111111", "positions_angstrom": [[8.479, 8.821, 10.277], [10.096, 2.97, 6.307], [2.49, 9.12, 10.507], [10.276, 7.886, 8.43], [8.275, 9.634, 7.787], [0.673, 5.413, 7.549], [8.522, 5.094, 10.514], [6.567, 9.819, 5.642], [1.241, 6.356, 9.982], [3.33, 10.372, 11.014], [7.968, 6.648, 6.656], [7.036, 2.383, 13.027], [10.433, 0.871, 7.852], [6.603, 4.826, 8.648], [3.121, 6.442, 13.516], [10.237, 1.318, 6.297], [1.058, 1.121, 16.252], [3.517, 0.463, 15.923], [7.518, 2.229, 11.475], [1.793, 5.145, 10.895], [8.426, 7.992, 5.8], [3.618, 2.306, 11.46], [5.871, 3.073, 14.024], [3.906, 7.888, 8.206], [2.355, 5.608, 12.33], [9.047, 0.356, 5.672], [1.273, 0.52, 8.683], [5.052, 3.951, 6.826], [8.095, 9.594, 6.174], [8.754, 8.41, 8.739], [6.646, 3.253, 10.596], [5.834, 5.83, 12.675], [3.164, 2.691, 9.952], [2.573, 0.771, 6.143], [4.541, 2.48, 7.277], [5.128, 10.182, 6.307], [1.713, 8.377, 11.696], [7.676, 1.482, 16.208], [8.447, 9.923, 11.504], [7.178, 6.159, 13.549], [6.942, 4.812, 10.204], [7.63, 9.481, 12.856], [3.623, 0.865, 12.208], [2.861, 4.283, 10.028], [0.942, 2.567, 14.109], [2.347, 10.496, 7.578], [4.256, 2.663, 14.465], [4.578, 6.407, 8.057], [9.607, 3.897, 10.344], [0.506, 4.184, 11.074], [6.128, 5.893, 11.073], [9.093, 2.645, 11.258], [7.896, 7.128, 8.225], [5.435, 1.147, 6.989], [3.135, 2.264, 6.481], [9.962, 4.317, 7.269], [7.526, 0.696, 10.981], [4.354, 2.448, 8.884], [2.32, 7.533, 7.967], [6.473, 6.124, 6.299], [8.878, 5.3, 6.546], [1.109, 0.936, 5.462], [3.733, 8.364, 9.746], [0.96, 6.769, 8.443], [9.624, 3.639, 8.716], [4.681, 8.892, 7.192], [5.628, 5.337, 7.45], [1.829, 1.854, 9.465], [3.78, 10.468, 5.383], [9.141, 1.783, 15.496], [2.427, 0.756, 13.303], [1.237, 9.766, 9.672], [5.797, 5.655, 21.606], [7.052, 2.153, 23.188], [6.051, 2.104, 19.444], [0.223, 3.196, 15.787], [8.52, 5.657, 21.793], [5.798, 2.154, 21.606], [5.76, 0.404, 23.562], [10.1, 10.362, 16.133], [5.758, 7.41, 23.562], [1.898, 7.188, 19.297], [10.011, 5.56, 17.919], [6.174, 3.968, 15.378], [0.505, 3.906, 23.554], [9.636, 7.405, 22.081], [7.378, 8.4, 18.442], [9.82, 7.444, 19.878], [2.369, 9.496, 18.482], [3.656, 0.44, 17.898], [8.872, 7.278, 17.889], [7.054, 9.152, 23.188], [7.202, 0.508, 19.575], [3.272, 2.156, 21.802], [5.801, 9.15, 21.604], [9.635, 3.905, 22.08], [0.506, 0.405, 23.555], [4.905, 7.349, 19.866], [8.522, 9.154, 21.794], [9.734, 3.924, 20.0], [5.41, 4.307, 12.99], [4.384, 7.408, 22.092], [3.437, 5.596, 14.856], [8.202, 7.403, 23.611], [2.947, 3.905, 23.614], [9.492, 4.746, 15.265], [5.759, 3.908, 23.563], [2.424, 3.329, 16.293], [8.2, 3.905, 23.606], [1.797, 9.154, 23.187], [7.461, 2.44, 17.516], [0.505, 7.405, 23.555], [0.18, 9.738, 14.398], [4.986, 9.274, 17.846], [0.712, 5.665, 19.551], [1.762, 4.059, 19.447], [0.61, 2.255, 19.454], [0.548, 5.649, 21.598], [5.819, 9.046, 14.931], [1.798, 5.653, 23.186], [7.054, 5.655, 23.187], [2.327, 1.656, 18.813], [4.604, 3.845, 20.027], [4.442, 5.18, 17.791], [9.635, 0.406, 22.082], [3.27, 9.158, 21.802], [2.946, 0.406, 23.617], [3.271, 5.657, 21.8], [0.545, 2.153, 21.6], [8.201, 0.404, 23.609], [4.386, 0.406, 22.093], [10.331, 0.374, 19.835], [4.258, 4.275, 15.957], [0.698, 9.054, 19.421], [6.104, 9.392, 19.577], [4.387, 3.908, 22.09], [7.399, 5.772, 18.203], [8.537, 4.037, 18.334], [4.633, 0.418, 19.924], [0.547, 9.15, 21.6], [8.518, 2.154, 21.793], [1.799, 2.155, 23.186], [2.944, 7.405, 23.615], [5.708, 5.46, 19.39], [6.326, 10.284, 13.897], [4.591, 6.857, 12.94], [6.466, 1.391, 15.135], [9.956, 10.26, 11.945], [10.241, 8.894, 17.599], [10.138, 2.812, 17.761], [5.015, 0.472, 12.873], [8.339, 7.421, 15.949], [8.7, 6.264, 14.53], [2.119, 7.604, 14.074], [0.701, 8.361, 13.227], [3.543, 7.889, 18.523], [0.43, 1.03, 12.996], [4.77, 2.207, 17.874], [6.663, 8.889, 16.614], [8.01, 10.406, 16.558], [9.92, 7.102, 13.463], [7.086, 3.827, 19.709], [2.649, 1.701, 15.015], [3.32, 3.415, 18.595]]}, "structure_after_r2SCAN": {"cell_angstrom": [10.5, 10.5, 29.0], "elements": "O O Si O O O O O O O Si O O O Si Si O O Si Si O O Si Si O O Si O Si Si O Si Si Si Si Si O Si Si O Si O Si O O O O O Si O O O O O O Si O O O O O O O Si O O Si O O O O O O Hf Hf Hf O O O Hf O O O O O Hf O O O Hf Hf Hf O O O Hf O O O O O Hf O O O O O O O Hf O O O O Hf O Hf O O Hf Hf O O O Hf O O O O O Hf O Hf Hf Hf Hf O Hf O O O Hf O Hf Ti O O O O O O O Ti O Ti Mg Mg O Mg O O O Ti Mg", "tags": "10100010110100101111011010000011100011111111101011110000100000100001011122112221211122111112122221211212212122121111121221112222222111121112222111111111111111111111", "positions_angstrom": [[8.482, 8.778, 10.28], [10.096, 2.97, 6.307], [2.521, 9.137, 10.489], [10.276, 7.886, 8.43], [8.275, 9.634, 7.787], [0.673, 5.413, 7.549], [8.508, 5.055, 10.527], [6.567, 9.819, 5.642], [1.245, 6.372, 9.99], [3.38, 10.409, 10.92], [7.968, 6.648, 6.656], [7.122, 2.333, 13.027], [10.433, 0.871, 7.852], [6.603, 4.826, 8.648], [3.156, 6.335, 13.546], [10.237, 1.318, 6.297], [1.046, 0.952, 16.251], [3.497, 0.272, 15.91], [7.563, 2.174, 11.466], [1.796, 5.146, 10.881], [8.426, 7.992, 5.8], [3.583, 2.321, 11.464], [5.926, 2.914, 14.064], [3.906, 7.888, 8.206], [2.368, 5.58, 12.327], [9.047, 0.356, 5.672], [1.273, 0.52, 8.683], [5.052, 3.951, 6.826], [8.095, 9.594, 6.174], [8.754, 8.41, 8.739], [6.672, 3.178, 10.577], [5.862, 5.67, 12.703], [3.156, 2.696, 9.94], [2.573, 0.771, 6.143], [4.541, 2.48, 7.277], [5.128, 10.182, 6.307], [1.806, 8.406, 11.722], [7.685, 1.333, 16.162], [8.471, 9.873, 11.498], [7.252, 5.986, 13.507], [6.937, 4.745, 10.199], [7.666, 9.393, 12.846], [3.662, 0.855, 12.154], [2.853, 4.288, 10.005], [0.994, 2.407, 14.133], [2.347, 10.496, 7.578], [4.28, 2.504, 14.488], [4.578, 6.407, 8.057], [9.614, 3.881, 10.341], [0.504, 4.196, 11.078], [6.08, 5.767, 11.096], [9.128, 2.608, 11.236], [7.896, 7.128, 8.225], [5.435, 1.147, 6.989], [3.135, 2.264, 6.481], [9.962, 4.317, 7.269], [7.553, 0.641, 10.981], [4.354, 2.448, 8.884], [2.32, 7.533, 7.967], [6.473, 6.124, 6.299], [8.878, 5.3, 6.546], [1.109, 0.936, 5.462], [3.749, 8.345, 9.748], [0.96, 6.769, 8.443], [9.624, 3.639, 8.716], [4.681, 8.892, 7.192], [5.628, 5.337, 7.45], [1.818, 1.864, 9.457], [3.78, 10.468, 5.383], [9.154, 1.647, 15.483], [2.488, 0.645, 13.261], [1.245, 9.766, 9.679], [5.833, 5.422, 21.588], [7.088, 1.92, 23.17], [6.06, 1.876, 19.426], [0.25, 3.049, 15.792], [8.556, 5.424, 21.775], [5.834, 1.921, 21.588], [5.796, 0.171, 23.545], [10.095, 10.209, 16.107], [5.794, 7.177, 23.544], [1.9, 6.96, 19.26], [10.014, 5.347, 17.888], [6.184, 3.84, 15.415], [0.541, 3.673, 23.536], [9.672, 7.172, 22.063], [7.372, 8.193, 18.371], [9.83, 7.218, 19.852], [2.38, 9.278, 18.506], [3.654, 0.22, 17.879], [8.878, 7.078, 17.834], [7.09, 8.919, 23.17], [7.204, 0.274, 19.524], [3.308, 1.923, 21.784], [5.836, 8.918, 21.586], [9.67, 3.672, 22.062], [0.542, 0.172, 23.537], [4.919, 7.133, 19.855], [8.558, 8.922, 21.776], [9.745, 3.708, 19.989], [5.417, 4.16, 13.045], [4.42, 7.175, 22.074], [3.383, 5.438, 14.873], [8.237, 7.171, 23.593], [2.982, 3.673, 23.596], [9.57, 4.606, 15.196], [5.794, 3.675, 23.545], [2.443, 3.16, 16.308], [8.235, 3.672, 23.588], [1.833, 8.921, 23.17], [7.468, 2.249, 17.493], [0.54, 7.172, 23.537], [0.218, 9.611, 14.381], [4.98, 9.057, 17.81], [0.716, 5.449, 19.521], [1.767, 3.841, 19.431], [0.618, 2.038, 19.425], [0.584, 5.416, 21.58], [5.799, 8.95, 14.863], [1.834, 5.42, 23.168], [7.089, 5.422, 23.169], [2.332, 1.441, 18.795], [4.612, 3.618, 20.007], [4.446, 5.001, 17.791], [9.671, 0.173, 22.064], [3.306, 8.925, 21.784], [2.982, 0.173, 23.599], [3.306, 5.424, 21.782], [0.581, 1.92, 21.582], [8.237, 0.171, 23.591], [4.422, 0.173, 22.075], [10.344, 0.157, 19.835], [4.261, 4.126, 15.949], [0.686, 8.84, 19.388], [6.105, 9.161, 19.543], [4.422, 3.675, 22.073], [7.414, 5.575, 18.217], [8.539, 3.834, 18.333], [4.648, 0.188, 19.903], [0.583, 8.918, 21.582], [8.554, 1.922, 21.776], [1.835, 1.922, 23.168], [2.98, 7.173, 23.597], [5.721, 5.239, 19.381], [6.332, 10.182, 13.836], [4.653, 6.717, 13.037], [6.48, 1.304, 15.068], [9.97, 10.223, 11.93], [10.229, 8.721, 17.57], [10.147, 2.62, 17.749], [5.08, 0.474, 12.784], [8.392, 7.23, 15.898], [8.789, 6.112, 14.459], [2.207, 7.537, 14.109], [0.791, 8.259, 13.236], [3.544, 7.655, 18.495], [0.493, 0.932, 12.961], [4.783, 1.977, 17.861], [6.646, 8.711, 16.546], [7.977, 10.244, 16.47], [10.017, 6.977, 13.422], [7.091, 3.605, 19.7], [2.676, 1.543, 15.0], [3.328, 3.198, 18.572]]}, "run_times": ["melt and quench of 2 cells with the learned potential PET-MAD, 64 runs (164 atoms): 3,174 to 5,339 s each on 4 vCPUs (AMD EPYC, Intel Xeon).", "r²SCAN relaxation, 128 runs (164 atoms): 105 to 850 s each on 16 vCPUs (AMD EPYC, Intel Xeon).", "HSE06 single point, 4 runs (164 atoms): 424 to 1,184 s each on 16 vCPUs (AMD EPYC, Intel Xeon)."]}